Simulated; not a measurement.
{"formula": "Mg4Pd2CuAg", "space_group": "R-3m", "property": "Bader charges", "method": {"name": "r²SCAN, with Bader's analysis of the density", "program": "our DFT code", "known_error": "In our tests on over 100 crystals, our DFT code's and VASP's mean charges of an element differed by 0.01 e in the median, and by about 0.3 e at most, in perchlorates, where our DFT code's match a calculation with all the electrons."}, "notes": ["A Bader charge is not an oxidation state: in a salt it's usually smaller, and in an alloy it also counts how the atoms share the space.", "Our own script averages the atoms' charges, and gives any maximum of the density on a bond between two like atoms of a non-metal or metalloid to those atoms.", "Electrons between the atoms, as in an electride, count as an atom's unless the density has a maximum there."], "structure": {"cell": {"a": 4.502, "c": 22.086}, "sites": [["Mg", "6c", 0, 0, 0.1221], ["Mg", "6c", 0, 0, 0.3725], ["Pd", "6c", 0, 0, 0.2498], ["Cu", "3a", 0, 0, 0], ["Ag", "3b", 0, 0, 0.5]], "relaxed_in": "r²SCAN", "starting_structure": "a calculated one from the Alexandria database"}, "values": {"mean_charges_e": {"Mg": 1.57, "Pd": -1.92, "Cu": -1.2, "Ag": -1.26}, "mean_basin_volumes_Å3": {"Mg": 5.8, "Pd": 28.9, "Cu": 22.6, "Ag": 25.7}}, "ground_state": {"method": "r²SCAN", "program": "our DFT code", "energy_above_hull_meV_per_atom": 24, "magnetic_order": "none"}, "run_times": {"this_property": ["Our DFT code, r²SCAN single point with Bader charges (8 atoms, 864 k-points): 21 s on 4 vCPUs (AMD EPYC)."]}}